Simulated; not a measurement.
{"formula": "Tl2CeP2S7", "space_group": "P2_1/c", "property": "relaxed structure and ground state", "method": {"name": "r²SCAN+D4", "program": "dft", "in_general": "The crystal is relaxed with density functional theory in a plane-wave PAW code, using r²SCAN+D4, with spin. That is r²SCAN, a meta-GGA functional, with the D4 correction for dispersion forces. DFT starts from a learned potential's guess (PET-MAD or PET-OMat) where that lies near the starting structure, and from the starting structure too where the guess goes far. A few collinear magnetic orders are tried wherever a moment survives, and the relaxation keeps the starting symmetry unless such an order lowers it. All this is at 0 K, for perfectly ordered crystals, without zero-point energy, spin–orbit coupling or a Hubbard U. D4 adds an attraction between pairs of atoms, whose strength goes by their elements, their numbers of neighbours and their estimated charges, and a term for triples. For many elements the pairs' strength can change abruptly with the number of neighbours, which put steps of up to 40 meV per atom in the energies of their measured crystals as we scaled the cells. Such steps turned up with Be, Na, Mg, K, Ca, Cr, Mn, Fe, Co, Ni, Rb, Sr, Tc, Ru, Pd, In, Sn, Cs, Ba, Eu, Re, Os, Tl and Pb, though seldom with some of them. Smaller ones, of up to about 7 meV per atom, also turned up with some of the other elements, most often Mo and W.", "caveats": ["Spin–orbit coupling, which is left out, may narrow or close this gap. In our tests on 202 insulators with thallium, pooled over methods from PBE and r²SCAN to hybrids and G₀W₀, it took 0.15 eV off the gap in the median, and up to 1.0."]}, "notes": ["r²SCAN leaves the 4f electron of trivalent Ce at the Fermi level, which can make an insulator a metal. A partly filled 4f shell has several states in r²SCAN, and a calculation can end in one that is up to 0.1 eV per atom above the lowest.", "The dispersion term of r²SCAN+D4 can change abruptly with an atom's number of neighbours. As we scaled measured crystals' cells, this put steps of up to 13 meV per atom in the energies of some with Tl. We didn't check this crystal or its elements' references for such a step. One could make its cell and energy wrong."], "structure": {"cell": {"a": 9.382, "b": 6.748, "c": 20.515, "beta": 108.47}, "sites": [["Tl", "4e", 0.1762, 0.0085, 0.3121], ["Tl", "4e", 0.2443, 0.5119, 0.4887], ["Ce", "4e", 0.3382, 0.0258, 0.6513], ["P", "4e", 0.0305, 0.0066, 0.4524], ["P", "4e", 0.4348, 0.5139, 0.3346], ["S", "4e", 0.0558, 0.2434, 0.6007], ["S", "4e", 0.0768, 0.7462, 0.1], ["S", "4e", 0.2237, -0.0023, 0.7665], ["S", "4e", 0.2556, 0.02, 0.4861], ["S", "4e", 0.4131, 0.0615, 0.2175], ["S", "4e", 0.4541, 0.7467, 0.4], ["S", "4e", 0.479, 0.2359, 0.8933]], "relaxed_in": "r²SCAN+D4", "starting_structure": "a measured one from the Crystallography Open Database", "before_relaxation": {"space_group": "P2_1/c", "cell": {"a": 9.27, "b": 6.675, "c": 20.486, "beta": 108.41}, "sites": [["Tl", "4e", 0.1752, 0.008, 0.313], ["Tl", "4e", 0.2458, 0.5123, 0.4899], ["Ce", "4e", 0.3383, 0.0226, 0.6518], ["P", "4e", 0.0329, 0.0063, 0.4533], ["P", "4e", 0.4324, 0.5118, 0.3349], ["S", "4e", 0.0519, 0.2447, 0.6005], ["S", "4e", 0.0733, 0.7485, 0.0998], ["S", "4e", 0.2194, 0.0004, 0.7659], ["S", "4e", 0.2609, 0.0204, 0.4885], ["S", "4e", 0.4106, 0.0529, 0.2159], ["S", "4e", 0.4497, 0.7477, 0.3991], ["S", "4e", 0.4736, 0.238, 0.8943]]}}, "values": {"volume_Å3_per_atom": 25.66, "density_g_per_cm3": 4.5, "formation_energy_eV_per_atom": -0.928, "band_gap_eV": 0.94, "least_direct_gap_eV": 0.94, "magnetic_order": "ferromagnetic", "net_spin_moment_μB_per_formula_unit": 1.0, "largest_atomic_spin_moment_μB": 0.99}, "measured": ["Measured at 175 K: a = 9.270 Å, b = 6.675 Å, c = 20.486 Å and β = 108.41° (McGuire et al., Chemistry of Materials, 2005; COD 4000520). The relaxed volume is 2.4% larger. In the measured cell, the relaxed fractional coordinates put every atom within 0.07 Å of its measured place."], "notes_on_the_results": {"notes": ["Relaxed Tl₂CeP₂S₇: space group P2_1/c, 48 atoms in the primitive cell, 25.66 Å³ per atom, 4.50 g/cm³", "Neighbours: Tl1 has 9 S at 3.19 to 3.76 Å [2 more S at 4.45 to 4.51 Å]. Tl2 has 10 S at 3.28 to 3.78 Å [2 more S at 4.48 to 4.50 Å]. Ce has 8 S at 2.90 to 3.23 Å. P1 has 3 S (1 at 2.01, 1 at 2.02 and 1 at 2.03 Å) and 1 P at 2.20 Å. P2 has 4 S (1 at 2.03, 2 at 2.04 and 1 at 2.06 Å). S1, S2, S3, S4 and S6 have 1 P at 2.01 to 2.04 Å, 1 Ce at 2.90 to 3.23 Å and 3 Tl at 3.19 to 3.78 Å. S5 has 1 P at 2.06 Å, 2 Ce at 3.01 and 3.08 Å and 1 Tl at 3.40 Å. S7 has 1 P at 2.04 Å, 1 Ce at 2.93 Å and 3 Tl (1 at 3.29, 1 at 3.30 and 1 at 3.77 Å). The shortest Ce–P distance is 3.45 Å and Tl–P 3.56 Å.", "Formation energy: −0.928 eV per atom, from hcp Tl (space group P6_3/mmc), fcc Ce (space group Fm-3m), black P (space group Cmce; measured enthalpies usually start from red P or else from white P, which lies higher) and orthorhombic S₈ (space group Fddd).", "Magnetism: undecided, since the lowest states are too close to rank with confidence. One has a net moment of 0.5 μB per formula unit, and the results here are for another, which is ferromagnetic, with a net moment of 1.00 μB per formula unit (μ₀M = 0.038 T). The moments within atomic spheres, whose radii are about 0.4 of each atom's shortest bond and so grow with it, are Ce 0.99 μB.", "This is the lowest state found from 15 collinear starts. On the structure relaxed from parallel spins, rougher runs with fewer k-points give the states these energies in meV per Ce, by the share of Ce–Ce pairs that are opposed: none at 5.40 Å, all at 7.35 Å and none at 7.73 Å, −0.9; none at 5.40 Å, none at 7.35 Å and all at 7.73 Å, −0.5; all at 5.40 Å, none at 7.35 Å and all at 7.73 Å, −0.5; all at 5.40 Å, all at 7.35 Å and none at 7.73 Å, −0.3; parallel, 0. With the full k-points, and relaxed only where that promised a gain, the best other state (half at 5.40 Å, half at 7.35 Å and half at 7.73 Å) lies within 0.1 meV per Ce of it. In the rougher runs, an opposed order at −0.3 meV per Ce has a gap in r²SCAN+D4 that is 0.06 eV wider than parallel spins'. The list leaves out further states, from −0.1 up.", "Band gap (r²SCAN+D4): 0.94 eV, direct, at the zone-boundary point k = (0.5, 0, 0). Both edges belong to the majority spin. Spin–orbit coupling, which is left out, may narrow or close this gap. In our tests on 202 insulators with thallium, pooled over methods from PBE and r²SCAN to hybrids and G₀W₀, it took 0.15 eV off the gap in the median, and up to 1.0. Here k is in the reciprocal axes of the conventional cell."]}, "run_times": {"this_calculation": ["The learned potential PET-MAD, first guess at the structure, which DFT may not use (48 atoms): 18 s on 4 vCPUs (AMD EPYC).", "r²SCAN+D4 single point, 18 runs: from 18 s (48 atoms, 12 k-points, light settings) to 14 min (96 atoms, 8 k-points, spin-polarised, light settings) on 16 vCPUs, summing to 89 min.", "r²SCAN+D4 single point (48 atoms, 48 k-points, spin-polarised): 24 min on 32 vCPUs (Intel Xeon).", "r²SCAN+D4 relaxation, with its SCF unconverged, 4 runs (spin-polarised): from 8.3 min to 21 min (both of those: 48 atoms, 36 k-points) on 16 vCPUs, summing to 50 min.", "r²SCAN+D4 relaxation, 4 runs (spin-polarised): from 27 min to 81 min (both of those: 48 atoms, 36 k-points, 2 steps) on 32 vCPUs, summing to 3.4 h.", "r²SCAN+D4 single point, with its SCF unconverged (48 atoms, 48 k-points, spin-polarised): 21 min on 16 vCPUs (Intel Xeon).", "r²SCAN+D4 single point with band energies, 2 runs (48 atoms, 36 k-points, spin-polarised): 7.7 min (bands at 56 k-points) and 11 min (bands at 6 k-points) on 32 vCPUs (AMD EPYC).", "Together these used 175 vCPU-hours."]}}